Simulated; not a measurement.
{"formula": "PtGaSi", "space_group": "F-43m", "property": "orbital make-up of the electronic states", "method": {"name": "r²SCAN, with Löwdin's projections of the states", "program": "our DFT code", "known_error": "In our tests on 61 crystals, our DFT code and VASP agreed within 0.05 eV on a centre and 1 point on a share nine times in ten, but another choice of orbitals often changes a share by 10 to 60% of itself, and typically moves a centre by 0.1 eV, or by 0.3 for an early metal's d and 0.7 for a metal's p."}, "notes": ["Our DFT code projects the states on free atoms' orbitals, made orthogonal by Löwdin's method, and our own script averages over energy, so counts and shares are approximate.", "A shell's centre is the mean energy of the middle 80% of its filled states, over all its element's atoms, and its marks are the means around their 10% and 90% points. Its count includes its share of the bonds, so a formally empty shell has one too.", "Energies are from the Fermi level, and states are counted down to −12 eV, or −17 for Ga 4s, Ga 4p and Si 3p. A shell may have gaps between its marks, so its centre is a mean and needn't be a level. Weight in a distant band can pull a mark far out, and the centre too.", "Densities of states are of both spins, and are converged to about 5%, except beside narrow peaks and in dips. Those at the Fermi level are averaged over about 0.1 eV, so beside a steep edge they take in its tail.", "The rest of the states lies in shells that aren't named, such as most elements' outer s, or in no orbital, as between the atoms. Most metals' empty p shells aren't projected on, so their neighbours' counts and shares take in part of that weight.", "These states are calculated without spin–orbit coupling, which would split Pt 5d."], "structure": {"cell": {"a": 5.845}, "sites": [["Pt", "4a", 0, 0, 0], ["Ga", "4c", 0.25, 0.25, 0.25], ["Si", "4d", 0.75, 0.75, 0.75]], "relaxed_in": "r²SCAN", "starting_structure": "a calculated one from the Alexandria database"}, "values": {"filled_shells": {"Pt 5d": {"electrons_per_atom": 8.9, "centre_eV": -4.5, "lower_mark_eV": -6.7, "upper_mark_eV": -2.4}, "Ga 4s": {"electrons_per_atom": 1.1, "centre_eV": -7.03, "lower_mark_eV": -10.5, "upper_mark_eV": -1.6}, "Ga 4p": {"electrons_per_atom": 2.1, "centre_eV": -4.47, "lower_mark_eV": -9.8, "upper_mark_eV": -0.7}, "Si 3p": {"electrons_per_atom": 2.6, "centre_eV": -4.14, "lower_mark_eV": -8.1, "upper_mark_eV": -0.7}}, "states_at_the_fermi_level_per_eV_per_atom": 0.34, "mean_states_per_eV_per_atom_in_ranges_from_the_fermi_level": {"−1.5 to 0 eV": 0.42, "−0.3 to 0 eV": 0.39, "0 to 0.3 eV": 0.28, "0 to 1.5 eV": 0.19}, "shares_at_the_fermi_level_percent": {"Si 3p": 38, "Ga 4p": 27, "Pt 5d": 16, "Ga 4s": 6, "the rest": 14}, "states_at_the_fermi_level_per_eV_per_atom_of_its_element": {"Pt 5d": 0.16, "Ga 4s": 0.056, "Ga 4p": 0.27, "Si 3p": 0.38}}, "ground_state": {"method": "r²SCAN", "program": "our DFT code", "energy_above_hull_meV_per_atom": 26, "magnetic_order": "none"}, "notes_on_the_results": {"notes": ["Within 1.5 eV of the Fermi level the density of states, per eV and atom and averaged over about 0.1 eV, is highest (0.46) at −1.45 eV. Within 1.5 eV of the Fermi level it is lowest (0.14) at +1.20 eV.", "The remaining notes are on the crystal's structure and ground state.", "The crystal lies 26 meV per atom above another structure of this formula, one from OQMD in space group P4/nmm."]}, "run_times": {"this_property": ["Our DFT code, r²SCAN single point with density of states (3 atoms, 11×11×11 k-mesh, 19×19×19 k-mesh for the density of states): 22 s on 4 vCPUs (Intel Xeon)."]}}